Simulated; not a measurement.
{"formula": "Mg3SnSe4", "space_group": "I-42m", "property": "Bader charges", "method": {"name": "r²SCAN+rVV10, with Bader's analysis of the density", "program": "our DFT code", "known_error": "In our tests on over 100 crystals, our DFT code's and VASP's mean charges of an element differed by 0.01 e in the median, and by about 0.3 e at most, in perchlorates, where our DFT code's match a calculation with all the electrons."}, "notes": ["A Bader charge is not an oxidation state: in a salt it's usually smaller, and in an alloy it also counts how the atoms share the space.", "Our own script averages the atoms' charges, and gives any maximum of the density on a bond between two like atoms of a non-metal or metalloid to those atoms.", "The values leave out spin–orbit coupling.", "The remaining notes are on the crystal's structure and ground state.", "The gap in r²SCAN+rVV10 is typically 20 to 30% too narrow, by our tests."], "structure": {"cell": {"a": 6.158, "c": 12.08}, "sites": [["Mg", "2a", 0, 0, 0], ["Mg", "4d", 0, 0.5, 0.25], ["Sn", "2b", 0, 0, 0.5], ["Se", "8i", 0.2265, 0.2265, 0.1355]], "relaxed_in": "r²SCAN+rVV10", "starting_structure": "a calculated one from the Alexandria database"}, "values": {"mean_charges_e": {"Mg": 1.65, "Sn": 0.91, "Se": -1.46}, "mean_basin_volumes_Å3": {"Mg": 6.9, "Sn": 30.1, "Se": 44.5}}, "ground_state": {"method": "r²SCAN+rVV10", "program": "our DFT code", "energy_above_hull_meV_per_atom": 151, "magnetic_order": "none"}, "run_times": {"this_property": ["Our DFT code, r²SCAN+rVV10 single point with Bader charges (8 atoms, 200 k-points): 23 s on 4 vCPUs (AMD EPYC)."]}}